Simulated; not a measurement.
{"formula": "CoGa3", "space_group": "P4_2/mnm", "property": "shifts of the vibrations at Γ with pressure", "method": {"name": "harmonic modes at Γ, from force constants by perturbation theory in r²SCAN, in cells with 2% less and more volume, with the shape and atoms relaxed", "program": "The DFT code, with our own scripts for the modes and their slopes", "known_error": "In our only test on a metal, Sb, the slope was nearly twice the measured one, while in 14 insulators without moments, half of 62 measured slopes, all under 10 cm⁻¹ per GPa, were met within 0.4."}, "notes": ["A Grüneisen parameter is −d ln ν/d ln V, and a slope is that times the frequency over the bulk modulus, both at zero pressure and 0 K.", "Under 50 cm⁻¹ neither a Grüneisen parameter nor a slope counts as a value, since a small error in the forces can change them much.", "In our tests, two codes' Grüneisen parameters differed by up to 0.15 for lines above 170 cm⁻¹, and mostly by up to 0.4 for those from 90 to 150, and none under 90 was compared. For a line near 90 cm⁻¹ that pressure softens fast, they were −5.9 and −4.4.", "The k-points can move a metal's low modes far: in our tests a denser mesh raised one by half in one metal, and made a large imaginary one real in another."], "caution": "Some of these results are doubtful; see the notes after them.", "values": {"highest_mode_slope_cm-1_per_GPa": 4.3, "highest_mode_gruneisen_parameter": 1.46, "least_gruneisen_parameter_of_modes_from_50_cm-1": -1.0, "modes": [{"frequency_cm-1": 44, "symmetry": "B2u", "allowed_in": "neither Raman nor infrared", "gruneisen_parameter": null, "slope_cm-1_per_GPa": null, "kinetic_energy_and_motion": "Ga 100%"}, {"frequency_cm-1": 48, "symmetry": "Eu", "allowed_in": "infrared", "gruneisen_parameter": null, "slope_cm-1_per_GPa": null, "kinetic_energy_and_motion": "Ga 100%"}, {"frequency_cm-1": 54, "symmetry": "Eg", "allowed_in": "Raman", "gruneisen_parameter": -1.0, "slope_cm-1_per_GPa": -0.5, "kinetic_energy_and_motion": "Ga 99%"}, {"frequency_cm-1": 78, "symmetry": "B1u", "allowed_in": "neither Raman nor infrared", "gruneisen_parameter": 1.3, "slope_cm-1_per_GPa": 0.9, "kinetic_energy_and_motion": "Ga 99%"}, {"frequency_cm-1": 85, "symmetry": "A1u", "allowed_in": "neither Raman nor infrared", "gruneisen_parameter": 1.1, "slope_cm-1_per_GPa": 0.8, "kinetic_energy_and_motion": "Ga 100%"}, {"frequency_cm-1": 96, "symmetry": "A2u", "allowed_in": "infrared", "gruneisen_parameter": 0.4, "slope_cm-1_per_GPa": 0.4, "kinetic_energy_and_motion": "Ga 79%, Co 21%"}, {"frequency_cm-1": 97, "symmetry": "Eu", "allowed_in": "infrared", "gruneisen_parameter": 1.8, "slope_cm-1_per_GPa": 1.6, "kinetic_energy_and_motion": "Ga 98%"}, {"frequency_cm-1": 109, "symmetry": "A1g", "allowed_in": "Raman", "gruneisen_parameter": 0.1, "slope_cm-1_per_GPa": 0.1, "kinetic_energy_and_motion": "Ga 100%"}, {"frequency_cm-1": 113, "symmetry": "B2g", "allowed_in": "Raman", "gruneisen_parameter": 1.0, "slope_cm-1_per_GPa": 1.0, "kinetic_energy_and_motion": "Ga 99%"}, {"frequency_cm-1": 114, "symmetry": "A1u", "allowed_in": "neither Raman nor infrared", "gruneisen_parameter": 1.7, "slope_cm-1_per_GPa": 1.7, "kinetic_energy_and_motion": "Ga 100%"}, {"frequency_cm-1": 120, "symmetry": "A2u", "allowed_in": "infrared", "gruneisen_parameter": 1.3, "slope_cm-1_per_GPa": 1.4, "kinetic_energy_and_motion": "Ga 87%"}, {"frequency_cm-1": 121, "symmetry": "Eg", "allowed_in": "Raman", "gruneisen_parameter": 1.1, "slope_cm-1_per_GPa": 1.2, "kinetic_energy_and_motion": "Ga 84%, Co 16%"}, {"frequency_cm-1": 123, "symmetry": "B1g", "allowed_in": "Raman", "gruneisen_parameter": 1.5, "slope_cm-1_per_GPa": 1.6, "kinetic_energy_and_motion": "Ga 98%"}, {"frequency_cm-1": 127, "symmetry": "Eu", "allowed_in": "infrared", "gruneisen_parameter": 1.4, "slope_cm-1_per_GPa": 1.7, "kinetic_energy_and_motion": "Ga 82%, Co 18%"}, {"frequency_cm-1": 133, "symmetry": "A2g", "allowed_in": "neither Raman nor infrared", "gruneisen_parameter": 1.3, "slope_cm-1_per_GPa": 1.6, "kinetic_energy_and_motion": "Ga 96%"}, {"frequency_cm-1": 134, "symmetry": "B1u", "allowed_in": "neither Raman nor infrared", "gruneisen_parameter": 1.5, "slope_cm-1_per_GPa": 1.8, "kinetic_energy_and_motion": "Ga 100%"}, {"frequency_cm-1": 147, "symmetry": "Eu", "allowed_in": "infrared", "gruneisen_parameter": 1.6, "slope_cm-1_per_GPa": 2.1, "kinetic_energy_and_motion": "Ga 78%, Co 22%"}, {"frequency_cm-1": 158, "symmetry": "Eg", "allowed_in": "Raman", "gruneisen_parameter": 2.5, "slope_cm-1_per_GPa": 3.5, "kinetic_energy_and_motion": "Ga 68%, Co 32%"}, {"frequency_cm-1": 166, "symmetry": "A1g", "allowed_in": "Raman", "gruneisen_parameter": 1.6, "slope_cm-1_per_GPa": 2.4, "kinetic_energy_and_motion": "Ga 62%, Co 38%"}, {"frequency_cm-1": 176, "symmetry": "B2u", "allowed_in": "neither Raman nor infrared", "gruneisen_parameter": 1.69, "slope_cm-1_per_GPa": 2.7, "kinetic_energy_and_motion": "Ga 100%"}, {"frequency_cm-1": 188, "symmetry": "Eu", "allowed_in": "infrared", "gruneisen_parameter": 1.46, "slope_cm-1_per_GPa": 2.5, "kinetic_energy_and_motion": "Ga 70%, Co 30%"}, {"frequency_cm-1": 226, "symmetry": "B1u", "allowed_in": "neither Raman nor infrared", "gruneisen_parameter": 1.97, "slope_cm-1_per_GPa": 4.0, "kinetic_energy_and_motion": "Co 82%, Ga 18%"}, {"frequency_cm-1": 231, "symmetry": "Eu", "allowed_in": "infrared", "gruneisen_parameter": 1.63, "slope_cm-1_per_GPa": 3.4, "kinetic_energy_and_motion": "Ga 83%, Co 17%"}, {"frequency_cm-1": 240, "symmetry": "B1u", "allowed_in": "neither Raman nor infrared", "gruneisen_parameter": 1.92, "slope_cm-1_per_GPa": 4.1, "kinetic_energy_and_motion": "Ga 82%, Co 18%"}, {"frequency_cm-1": 246, "symmetry": "B1g", "allowed_in": "Raman", "gruneisen_parameter": 1.54, "slope_cm-1_per_GPa": 3.4, "kinetic_energy_and_motion": "Co 98%"}, {"frequency_cm-1": 253, "symmetry": "Eg", "allowed_in": "Raman", "gruneisen_parameter": 2.14, "slope_cm-1_per_GPa": 4.8, "kinetic_energy_and_motion": "Co 51%, Ga 49%"}, {"frequency_cm-1": 255, "symmetry": "B2g", "allowed_in": "Raman", "gruneisen_parameter": 1.83, "slope_cm-1_per_GPa": 4.2, "kinetic_energy_and_motion": "Ga 98%"}, {"frequency_cm-1": 259, "symmetry": "A2g", "allowed_in": "neither Raman nor infrared", "gruneisen_parameter": 1.56, "slope_cm-1_per_GPa": 3.6, "kinetic_energy_and_motion": "Co 96%"}, {"frequency_cm-1": 259, "symmetry": "B2g", "allowed_in": "Raman", "gruneisen_parameter": 2.53, "slope_cm-1_per_GPa": 5.9, "kinetic_energy_and_motion": "Co 97%"}, {"frequency_cm-1": 285, "symmetry": "Eu", "allowed_in": "infrared", "gruneisen_parameter": 1.72, "slope_cm-1_per_GPa": 4.4, "kinetic_energy_and_motion": "Ga 64%, Co 36%"}, {"frequency_cm-1": 303, "symmetry": "A2u", "allowed_in": "infrared", "gruneisen_parameter": 2.05, "slope_cm-1_per_GPa": 5.6, "kinetic_energy_and_motion": "Ga 56%, Co 44%"}, {"frequency_cm-1": 320, "symmetry": "A1g", "allowed_in": "Raman", "gruneisen_parameter": 2.19, "slope_cm-1_per_GPa": 6.3, "kinetic_energy_and_motion": "Co 61%, Ga 39%"}, {"frequency_cm-1": 327, "symmetry": "Eu", "allowed_in": "infrared", "gruneisen_parameter": 1.46, "slope_cm-1_per_GPa": 4.3, "kinetic_energy_and_motion": "Co 53%, Ga 47%"}], "bulk_modulus_GPa": 112, "percent_change_of_axes_for_1_percent_of_volume": {"a": 0.27, "c": 0.45}}, "structure": {"cell": {"a": 6.179, "c": 6.404}, "sites": [["Co", "4f", 0.1561, 0.1561, 0], ["Ga", "4c", 0, 0.5, 0], ["Ga", "8j", 0.3481, 0.3481, 0.2578]], "relaxed_in": "r²SCAN", "starting_structure": "a measured one from the Crystallography Open Database"}, "ground_state": {"method": "r²SCAN", "program": "dft", "energy_above_hull_meV_per_atom": 0, "magnetic_order": "none"}, "notes_on_the_results": {"notes": ["If it's really a metal, free electrons largely hide the infrared lines.", "A separate calculation of its harmonic spectrum, by frozen waves, found no imaginary mode at its own wavevectors."]}, "run_times": {"this_property": ["r²SCAN relaxation in a fixed cell, 5 runs (16 atoms, 360 k-points): from 11 s (1 step) to 28 s (4 steps) on 16 vCPUs (AMD EPYC), summing to 1.7 min.", "r²SCAN DFPT Γ-point phonons with their ground state, 3 runs (16 atoms, 360 k-points): 32 to 39 min each on 16 vCPUs (AMD EPYC), summing to 1.7 h.", "Together these used 28 vCPU-hours."]}}